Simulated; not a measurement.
{"formula": "CaMn6As4", "space_group": "P-6m2", "property": "magnetocrystalline anisotropy and orbital moments", "method": {"name": "r²SCAN with spin–orbit coupling, in the projected form, by second variation, summed by tetrahedra, without the spins' canting", "program": "dft", "known_error": "On 20 ferromagnetic metals in our tests, given their measured structures and orders, it had the measured easy direction for 16 and the anisotropy constant within a factor of two for 10, but another order can reverse its sign. r²SCAN has no unique form for spins that can tilt. On 60 random magnets with small cells, in the DFT code but with smearing, older PAW data and coarser k-meshes, the spin–orbit part in its multicollinear form, which we trust less, differed from the projected form's by a median of 21%, and had the other sign for 6."}, "notes": ["The anisotropy is for 0 K, and includes the dipolar energy. We haven't tested the orbital moments against measurements.", "The remaining notes are on the crystal's structure and ground state.", "A non-collinear magnetic order, of which none was calculated, may be lower.", "r²SCAN can give a metal moments that are too large, or that the real one lacks, and can choose the wrong order.", "r²SCAN's large moments on Mn made several metals' volumes over 5% too large in our tests."], "caution": "The crystal's structure or ground state is in some doubt; see the notes after the results.", "structure": {"cell": {"a": 7.5, "c": 3.903}, "sites": [["Ca", "1a", 0, 0, 0], ["Mn", "3j", 0.5409, 0.4591, 0], ["Mn", "3k", 0.2036, 0.7964, 0.5], ["As", "1c", "1/3", "2/3", 0], ["As", "3k", 0.8221, 0.1779, 0.5]], "relaxed_in": "r²SCAN", "starting_structure": "a calculated one from the Alexandria database"}, "values": {"anisotropy_constant_MJ_per_m3": -0.023, "anisotropy_energy_meV_per_magnetic_atom": -0.0045, "easy_plane_at_right_angles_to": "c", "direction_is_clear_of_the_k_point_error": true, "orbital_moments_μB": {"spins along c": {"Mn1": 0.015, "Mn2": 0.02}, "spins along a": {"Mn1": 0.014, "Mn2": 0.017}}}, "ground_state": {"method": "r²SCAN", "program": "dft", "energy_above_hull_meV_per_atom": 92, "magnetic_order": "ferrimagnetic", "kind_of_order_is_decided_in_this_method": false}, "notes_on_the_results": {"notes": ["In the calculated order, spins are parallel out to 2.92 Å, and opposed in all of the Mn1–Mn2 pairs at 3.06 Å and in none of the Mn1–Mn1 pairs at 3.90 Å. An element's sites are numbered as they come in the structure. The real crystal's pattern can be another.", "Spin–orbit coupling is added to the collinear state by second variation. In r²SCAN the spin moments within atomic spheres are Mn1 3.88, Mn2 −3.72 μB.", "The spins lie in the plane at right angles to c. Along c they cost 0.0045 meV per magnetic atom more, so K = −0.0227 MJ/m³, to within about 0.0063 from the k-points and how they are summed.", "In meV per magnetic atom, the energy along a less that along c is made of +0.0103 from spin–orbit coupling in second variation with smearing, −0.0007 from removing the smearing and −0.0141 from the dipolar fields between the atoms (without a sample's shape). Half the change in each element's spin–orbit energy is Ca +0.0002, Mn +0.0239, As −0.0139. That splits what two elements cause together equally between them, and would add up to the first part if second order were exact.", "Orbital moments are means over a site's atoms, projected on orthogonalised (Löwdin) atomic orbitals, in second variation, and positive where parallel to the atom's spin.", "The dipolar part is summed over the spin density of the run without spin–orbit coupling. It leaves out each atom's field on itself, taking an atom to be all the points that lie nearest to it. With touching spheres as the atoms, it would be −0.0125 meV per magnetic atom, in place of −0.0141.", "In its projected form, r²SCAN sees the spin density only along the direction that is being tested, so a tilt of the spins away from that direction has no exchange field. Symmetry lets the spins cant when they lie along some of these directions. The projected form leaves out the energy of that canting, which can exceed the whole anisotropy, and reverse its sign.", "The finest k-mesh has 2,000 points. The directions' energies are summed on it by tetrahedra, which have no smearing but converge more slowly with the k-mesh. The density, the spin and orbital moments and the elements' shares have a Gaussian smearing of 0.1 eV. The PAW data and the cutoff, of 528 eV, are the defaults of the DFT code.", "The remaining notes are on the crystal's structure and ground state.", "The magnetic order is undecided, since the lowest states are too close to rank with confidence.", "The ground state's bands, in r²SCAN, touch or overlap only slightly, and that functional can close a real gap."]}, "run_times": {"this_property": ["r²SCAN single point (11 atoms, 250 k-points, spin-polarised): 26 s on 4 vCPUs (Intel Xeon).", "NumPy and SciPy, dipolar sum over the spin density: 6 s on 4 vCPUs (Intel Xeon).", "r²SCAN single point with force-theorem magnetic anisotropy, continued from the converged state (11 atoms, 250 k-points, 2,000-point k-mesh for the non-self-consistent bands, spin-polarised): 4.0 min on 4 vCPUs (Intel Xeon).", "Together these used 18 vCPU-minutes."]}}